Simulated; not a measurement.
{"formula": "BaTiF6", "space_group": "R-3m", "property": "relaxed structure and formation energy", "method": {"name": "r²SCAN", "program": "dft", "known_error": "On oxides and halides in our tests, it missed measured formation enthalpies by 0.07 eV per atom and volumes by 1% on average. Its competing phases and elements may have used any of our builds. Put on one zero, their energies agreed within 0.13 meV per atom in nine of ten, but about one magnetic run in fifty ended in another state."}, "notes": ["A learned potential took the relaxation's first steps, and DFT finished it. No distortion of lower symmetry was looked for, except any that an order of spins or orbitals brings, so the crystal may be unstable against one.", "The hull is built from a list of measured and predicted phases of these elements, in the same method. Most of those were relaxed by a learned potential and then loosely by DFT, which in a few left the potential's cell as it was.", "In our tests the cohesive energies of 22 transition metals missed by 0.4 eV per atom on average, and a compound carries its elements' errors in proportion.", "The formation energy is relative to bcc Ba, ω-Ti (lower in r²SCAN than its usual form) and F₂ molecules.", "The gap of a halide in r²SCAN is typically 25 to 35% too narrow, by our tests."], "structure": {"cell": {"a": 7.408, "c": 7.224}, "sites": [["Ba", "3a", 0, 0, 0], ["Ti", "3b", 0, 0, 0.5], ["F", "18h", 0.1163, 0.8837, 0.6562]], "relaxed_in": "r²SCAN", "before_relaxation": {"source": "a calculated one from the Materials Project", "space_group": "R-3m", "cell": {"a": 7.409, "c": 7.243}, "sites": [["Ba", "3a", 0, 0, 0], ["Ti", "3b", 0, 0, 0.5], ["F", "18h", 0.1166, 0.8834, 0.6563]]}}, "values": {"formation_energy_eV_per_atom": -3.973, "energy_above_hull_meV_per_atom": 0, "cohesive_energy_eV_per_atom": 5.47, "band_gap_eV": 5.05, "gap_is_direct": false, "least_direct_gap_eV": 5.17, "density_g_per_cm3": 4.34, "volume_Å3_per_atom": 14.3, "magnetic_order": "none", "dimensions_of_bonding": 3, "is_polar": false, "nearest_neighbours_Å": {"Ti–F": 1.87, "Ba–F": 2.79}, "neighbours": {"Ba": "12 F (6 at 2.79 and 6 at 2.90 Å)", "Ti": "6 F at 1.87 Å [TiF₆ octahedron]", "F": "1 Ti at 1.87 Å and 2 Ba at 2.79 and 2.90 Å"}, "shortest_distances_of_other_pairs_Å": {"Ba–Ti": 3.61}, "lowest_mixture_of_other_formulas": [{"formula": "BaTi2F10", "space_group": "C2/c", "share_of_atoms": 0.812, "formation_energy_eV_per_atom": -3.806, "structure_is_by_analogy": true}, {"formula": "BaF2", "space_group": "Fm-3m", "share_of_atoms": 0.188, "formation_energy_eV_per_atom": -4.183, "structure_is_from": "the Materials Project"}], "energy_above_that_mixture_meV_per_atom": -96}, "notes_on_the_results": {"notes": ["Through its 12 F, Ba shares faces with 2 Ti, edges with 6 Ba, and corners with 6 Ti. Through its 6 F, Ti shares faces with 2 Ba, and corners with 6 Ba.", "Learned potentials relaxed some other structures of this formula and put them higher, and DFT didn't calculate them. The nearest are in space groups R-3 and Fm-3m, and are estimated to lie about 65 and 75 meV per atom higher.", "The relaxed crystal is itself among the listed phases, one from the Materials Project, and the Materials Project or the COD lists a sample in its space group.", "No moments survive from a start with parallel spins.", "The band gap is indirect, from Γ to the zone-boundary point k = (0.5, 0.5, 0). The least direct gap lies at Γ. Here k is in the reciprocal axes of the conventional cell."]}, "run_times": {"relaxation_and_ground_state": ["r²SCAN single point, 2 runs (8 atoms): 6 s (100 k-points, spin-polarised) and 7 s (320 k-points) on 4 vCPUs (AMD EPYC).", "r²SCAN relaxation (8 atoms, 100 k-points, 4 steps): 7 s on 4 vCPUs (AMD EPYC).", "r²SCAN single point with band energies, 2 runs (8 atoms, 100 k-points): 6 s (bands at 8 k-points) and 9 s (bands at 82 k-points) on 4 vCPUs (AMD EPYC).", "Together these used 2.3 vCPU-minutes."]}}